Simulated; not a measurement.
{"formula": "Ga2VCl8", "space_group": "C2/c", "property": "effective masses", "method": {"name": "r²SCAN+U+rVV10 without spin–orbit coupling or phonons, as the bare bands' conductivity masses, averaged over each edge's carriers at 300 K", "program": "The DFT code and BoltzTraP2 26.3.1"}, "notes": ["A carrier's mass is the harmonic mean over directions.", "The distance to the next band is the least at one k-point, among the states within 0.1 eV of the edge.", "The moments are held in their order, which a real crystal may have lost at 300 K. Another order, even of nearly the same energy, can halve or double a heavy mass.", "Values are capped at 50 mₑ. A heavier mass is only rough, and the interpolation's noise can make it far too light.", "These masses can depend strongly on the U, and with the same U two codes differed by a quarter in one of our tests. Real carriers in such a crystal may hop as small polarons, which are left out.", "Coordinates of k are in the reciprocal axes of the conventional cell.", "The remaining notes are on the crystal's structure and ground state.", "In our tests on five chlorides and bromides, the gap in r²SCAN with a U was up to 1.5 eV too narrow.", "r²SCAN+U+rVV10 can choose the wrong magnetic order, or give one to a crystal that really has none."], "caution": "Some of these results are doubtful; see the notes after them.", "structure": {"cell": {"a": 16.984, "b": 7.465, "c": 11.709, "beta": 131.92}, "sites": [["Ga", "8f", 0.0903, 0.2572, 0.0367], ["V", "4e", 0, 1.0123, 0.25], ["Cl", "8f", 0.0718, 0.2264, 0.6913], ["Cl", "8f", 0.0886, 0.2564, 0.2236], ["Cl", "8f", 0.1594, 0.0095, 0.0298], ["Cl", "8f", 0.1666, 0.4949, 0.0532]], "relaxed_in": "r²SCAN+U+rVV10 (U = 1 eV on V)", "starting_structure": "a calculated one from the Alexandria database"}, "values": {"electron_mass_mₑ": 0.66, "electron_masses_by_direction_mₑ": {"at 13° from c": 0.5, "along b": 0.59, "at 13° from the normal to the bc plane": 1.1}, "electron_density_of_states_mass_mₑ": 0.66, "effective_density_of_conduction_states_at_300_K_per_cm3": 1.3e+19, "conduction_bottom_at": "Γ", "distance_to_the_next_conduction_band_of_its_spin_eV": 0.4, "hole_mass_mₑ": 48, "hole_masses_by_direction_mₑ": {"along b": 16, "at 5° from c": "over 50", "at 5° from the normal to the bc plane": "over 50"}, "hole_density_of_states_mass_mₑ": 18, "effective_density_of_valence_states_at_300_K_per_cm3": 1.9e+21, "valence_top_at": "zone-boundary point k = (0.5, 0.5, −0.5)", "distance_to_the_next_valence_band_of_its_spin_eV": 0.03}, "ground_state": {"method": "r²SCAN+U+rVV10", "program": "dft", "energy_above_hull_meV_per_atom": 0, "magnetic_order": "antiferromagnetic"}, "notes_on_the_results": {"notes": ["Holes, whose edge lies at the zone-boundary point k = (0.5, 0.5, −0.5): 16.2 mₑ along b, 890 at 5° from c and 3400 at 5° from the normal to the bc plane, with a harmonic mean of 47.6. Their density-of-states mass, with all bands and valleys, is 18.1 mₑ. At the edge's own wavevector, the next band of its spin lies 0.08 eV lower. Among the states within 0.1 eV of the edge, that vertical distance falls to about 0.03 eV."], "on_the_method": {"known_error": "We have no test on magnets or on bands as narrow as its holes', whose masses depend strongly on the functional and the U, and whose real carriers often hop as small polarons."}}, "run_times": {"this_property": ["r²SCAN+U+rVV10 single point with band energies, 6 runs (22 atoms, 75 k-points, spin-polarised): from 18 s (bands at 1 k-point) to 3.1 min (bands at 320 k-points) on 16 vCPUs (AMD EPYC), summing to 9.3 min.", "BoltzTraP2, band interpolation and Boltzmann transport (22 atoms, 10 bands, 308 irreducible k-points): 4 s on 4 vCPUs (AMD EPYC).", "Together these used 2.5 vCPU-hours."]}}